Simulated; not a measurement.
{"formula": "MoNiGa", "space_group": "Imma", "property": "electric field gradients and quadrupole couplings", "method": {"name": "r²SCAN", "program": "our DFT code", "known_error": "In our tests on 74 crystals, 83 quadrupole couplings of various elements lay typically 10% from the measured ones, and within 25% four times in five, though small ones can be far off."}, "notes": ["The gradients are for atoms at rest. Vzz is the tensor's principal value of largest size. A coupling is the size of eQVzz/h, for the isotope's tabulated quadrupole moment Q (Stone, IAEA, INDC(NDS)-0833, 2021).", "The gradient at Ni is less sure than the known error says. In our repeats of gradients over 0.3 × 10²¹ V/m² that passed our other checks, our DFT code's and VASP's sizes differed by over a quarter at 17 of 48 sites of Ni and 12 of 44 of Ir, against 4% of all others."], "caution": "Some of these results are doubtful; see the notes after them.", "structure": {"cell": {"a": 4.757, "b": 4.885, "c": 6.685}, "sites": [["Mo", "4e", 0, 0.25, 0.6276], ["Ni", "4c", 0.25, 0.25, 0.25], ["Ga", "4a", 0, 0, 0]], "relaxed_in": "r²SCAN", "starting_structure": "a calculated one from the Alexandria database"}, "values": {"sites": {"Mo": {"Vzz_1e21_V_per_m2": 2.92, "asymmetry": 0.03, "isotope": "95Mo", "quadrupole_coupling_size_MHz": 1.55, "highest_NQR_line_MHz": 0.466}, "Ni": {"Vzz_1e21_V_per_m2": -2.57, "asymmetry": 0.28, "isotope": "61Ni", "quadrupole_coupling_size_MHz": 10.1, "highest_NQR_line_MHz": 5.1}, "Ga": {"Vzz_1e21_V_per_m2": 3.9, "asymmetry": 0.68, "Vzz_axis": "at 71° to its shortest bond (to Ni)", "isotope": "69Ga", "quadrupole_coupling_size_MHz": 16.1, "highest_NQR_line_MHz": 8.66}}}, "ground_state": {"method": "r²SCAN", "program": "our DFT code", "energy_above_hull_meV_per_atom": 45, "magnetic_order": "none"}, "notes_on_the_results": {"notes": ["By Löwdin's projections, Ga's p orbital along the axis of Vzz holds 0.78 electrons, and the two across it 0.91 each on average. These counts move charge from anions to cations, so they compare only between sites with like neighbours, and to about 0.03 electron. In our tests an imbalance of under 0.2 electron followed the gradient poorly.", "At Mo and Ni, a coarser mesh of k-points may change the gradient by up to a quarter, or by 0.04 × 10²¹ V/m² where it is small."]}, "run_times": {"this_property": ["Our DFT code, r²SCAN single point with electric field gradients (6 atoms, 17×17×17 k-mesh): 17 s on 16 vCPUs (AMD EPYC).", "Our DFT code, r²SCAN single point with electric field gradients (6 atoms, 2,400 k-points): 37 s on 4 vCPUs (AMD EPYC).", "Our DFT code, r²SCAN single point (6 atoms, 1,152 k-points): 26 s on 4 vCPUs (AMD EPYC).", "Together these used 8.7 vCPU-minutes."]}}